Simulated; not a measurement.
{"series": "N between the atoms in different crystals, at a charge of 0, as a scatterer of heat", "what_changes": "the host, in order of its own conductivity", "about": "These values are gathered from the members' own records, and the series may have further members that aren't given here. A pair of members is compared in the methods that have both. The methods disagree on it if two put it in opposite orders, each by more than any stated margin, and it's otherwise too close to tell if one is within that margin. Signs are counted likewise. A percentage is null where the mean size is within the margin. Agreement between methods doesn't show that they're right.", "quantities": [{"quantity": "the thermal resistivity that 1e20 defects per cm³ add at 300 K, in m K/kW", "methods_and_checks": ["Each value is from VASP's force constants in that method, our T-matrix for one defect, and phono3py's Boltzmann equation, with our own sum over the three lowest branches. HSE06 and PBEsol take part of their force constants from r²SCAN, so the three aren't independent. Scattering by free carriers is left out, and for dopants that give them the measured added resistivity is typically four times r²SCAN's. For other impurities r²SCAN's is typically off by a factor of 1.6, either way. Both missed our pass mark of 1.5. Defects nearly always lower the conductivity, so the tally of signs says little here."], "members": [{"member": "β-Ga2O3", "r²SCAN": 6.53, "HSE06": 6.73, "PBEsol": 6.94}, {"member": "InP", "note": "It's rough in every method, for a reason that its own record gives.", "r²SCAN": 24.8, "HSE06": 21.7, "PBEsol": 35.1}, {"member": "Si", "r²SCAN": 4.28, "HSE06": 4.13, "PBEsol": 6.22}, {"member": "4H-SiC", "r²SCAN": 2.08, "HSE06": 2.18, "PBEsol": 2.89}, {"member": "3C-SiC", "r²SCAN": 2.44, "HSE06": 2.52}, {"member": "diamond", "r²SCAN": 0.855, "HSE06": 0.756, "PBEsol": 0.863}], "agreement": {"all methods": {"on_each_member's_sign": {"agree": 6, "disagree": 0}, "on_each_pair's_order": {"agree": 15, "disagree": 0}}, "HSE06 against r²SCAN": {"on_each_member's_sign": {"agree": 6, "disagree": 0}, "on_each_pair's_order": {"agree": 15, "disagree": 0}, "mean_difference": -0.495, "mean_absolute_difference_as_percent_of_the_mean_size": 9.1, "mean_absolute_difference_in_changes_between_members_as_percent_of_their_mean_size": 12.9}, "PBEsol against r²SCAN": {"on_each_member's_sign": {"agree": 5, "disagree": 0}, "on_each_pair's_order": {"agree": 10, "disagree": 0}, "mean_difference": 2.69, "mean_absolute_difference_as_percent_of_the_mean_size": 34.9, "mean_absolute_difference_in_changes_between_members_as_percent_of_their_mean_size": 42.3}}}, {"quantity": "the fall in the conductivity, as a mean over directions, at 300 K with 1e20 defects per cm³, in per cent", "methods_and_checks": ["Each value is from VASP's force constants in that method, our T-matrix for one defect, and phono3py's Boltzmann equation, with our own sum over the three lowest branches. HSE06 and PBEsol take part of their force constants from r²SCAN, so the three aren't independent. Scattering by free carriers is left out, and for dopants that give them the measured added resistivity is typically four times r²SCAN's. For other impurities r²SCAN's is typically off by a factor of 1.6, either way. Both missed our pass mark of 1.5. Defects nearly always lower the conductivity, so the tally of signs says little here."], "members": [{"member": "β-Ga2O3", "r²SCAN": 11.1, "HSE06": 10.0, "PBEsol": 10.7}, {"member": "InP", "note": "It's rough in every method, for a reason that its own record gives.", "r²SCAN": 61.1, "HSE06": 60.4, "PBEsol": 64.8}, {"member": "Si", "r²SCAN": 40.5, "HSE06": 40.9, "PBEsol": 44.2}, {"member": "4H-SiC", "r²SCAN": 46.1, "HSE06": 49.7, "PBEsol": 54.5}, {"member": "3C-SiC", "r²SCAN": 53.8, "HSE06": 56.6}, {"member": "diamond", "r²SCAN": 65.8, "HSE06": 65.5, "PBEsol": 65.7}], "agreement": {"margin": 1.0, "all methods": {"on_each_member's_sign": {"agree": 6, "disagree": 0}, "on_each_pair's_order": {"agree": 14, "disagree": 0, "too_close_to_tell": 1}}, "HSE06 against r²SCAN": {"on_each_member's_sign": {"agree": 6, "disagree": 0}, "on_each_pair's_order": {"agree": 15, "disagree": 0}, "mean_difference": 0.783, "mean_absolute_difference_as_percent_of_the_mean_size": 3.2, "mean_absolute_difference_in_changes_between_members_as_percent_of_their_mean_size": 10.1}, "PBEsol against r²SCAN": {"on_each_member's_sign": {"agree": 5, "disagree": 0}, "on_each_pair's_order": {"agree": 9, "disagree": 0, "too_close_to_tell": 1}, "mean_difference": 3.06, "mean_absolute_difference_as_percent_of_the_mean_size": 7.3, "mean_absolute_difference_in_changes_between_members_as_percent_of_their_mean_size": 16.5}}}]}